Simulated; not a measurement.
{"title": "GaCl(g) → GaCl*, on Si(001)-2×1, with its top layer of As", "sort": "adsorption of a growth species", "process": "epitaxy on Si from the vapour, or its doping, pretreatment or contamination", "equation": "GaCl(g) → GaCl*", "surface": "Si(001)-2×1, with its top layer of As: rows of dimers, eight to a cell. It is clean. In the equation, * marks a group on the surface.", "molecules": ["gallium monochloride"], "series": [{"series": "adsorption of a growth species, as the reaction changes (crystal: Si; face: (001)-2×1; cover: none; top layers: with its top layer of As)", "what_changes": "the reaction", "here": "GaCl(g) → GaCl*"}, {"series": "adsorption of a growth species, as the top layers change (reaction: GaCl(g) → GaCl*; crystal: Si; face: (001)-2×1; cover: none)", "what_changes": "the top layers", "here": "with its top layer of As"}], "method": {"slab": "The slab has 7 atomic layers, and was built at the bulk's r²SCAN+rVV10 lattice constants. Its lowest two layers are held, as is the underside's ending of H. The top's reconstruction and cover were chosen, and weren't tested against others. For this record DFT relaxed all but the 64 held atoms of the slab's 144 (Si₉₆As₁₆H₃₂), in a periodic cell of 15.37 by 15.37 Å at 90° (2.36 nm²) that is 25 Å high.", "dft": "Plane-wave PAW DFT in our DFT code, with a cutoff of 510 eV (around which the plane waves fade out), the single k-point (0.25, 0.25), Gaussian smearing of 0.02 eV and a dipole correction. Each gas is one molecule in a box, at the same cutoff. Structures were converged on r²SCAN+rVV10's own forces, to 0.03 eV/Å unless a doubt says otherwise, by our optimiser, in which a learned potential only chooses the next point. Each energy is then a single point with a search for lower electronic states, magnetic ones included. The values in HSE06-D3(BJ), rev-vdW-DF2, RPBE and ωB97M-V are such single points on r²SCAN+rVV10's structures, and not those methods' own minima or saddles. RPBE has no dispersion term, so can put a state that dispersion binds, as it does a large adsorbed molecule, far too high.", "search": "Where a state's sites or forms were searched, that was done with the potential PET-MAD (PET-MAD-S 1.6, learned from r²SCAN without spin), with D3(BJ) added. DFT relaxed the lowest few, and its lowest is given, passing over any that were seen to have split or swapped atoms. A lower form may exist. Further starts, with the atom inside an opened dimer, were built by rule. The potential also began with the molecule inside the surface's bonds, and from the forms that like molecules took on like faces."}, "known_errors": ["This sort of step hasn't been checked against measurements. Where 17 of our saddles' energies from the gas were set against experiments, mostly for small molecules on silicon and metals, r²SCAN+rVV10 was off by 0.38 eV on average (70% of their mean size), and too low in 16. On the same structures the error was 0.30 eV (55%) in rev-vdW-DF2, 0.28 eV (51%) in RPBE.", "On our structures, mostly of non-metals, VASP's single points repeated 133 of r²SCAN+rVV10's barriers to 0.008 eV on average (1% of their mean size), and 159 reaction energies to 0.012 eV (1%). A finer k-mesh moved such values by under 0.01 eV on average (under 1%), and by 0.17 eV at most.", "Energies are electronic ones, extrapolated to no smearing, with no zero-point, thermal or entropy terms and no spin–orbit coupling. They hold for this slab and coverage, and the slab's size wasn't varied for this case."], "doubts": ["Some of these results are doubtful; see the notes after them."], "values": [{"quantity": "adsorption energy", "definition": "The energy with the molecule in the lowest place that was found, less that of the surface and the molecule apart, so it's negative where it binds. No path from the gas was calculated.", "eV": {"r²SCAN+rVV10": -1.44, "HSE06-D3(BJ)": -1.51, "rev-vdW-DF2": -0.99, "RPBE": -0.45, "ωB97M-V": -1.28}, "agreement": "The slab's 4 methods with dispersion agree on the sign, and span 0.52 eV, or 36% of r²SCAN+rVV10's value. RPBE, without dispersion, has the same sign as r²SCAN+rVV10."}], "states": {"about": "All of these are r²SCAN+rVV10's, unless a key names another method. An atom's number is its place in the cell, and a bonded neighbour is any atom within about 1.3 times the sum of the covalent radii, which at a saddle can be a mere contact. Bader's charges are left out where their basins were doubtful, and on a slab with covalent bonds between like atoms, where their signs can mislead. Löwdin's are on another scale, and are too positive by the electrons that their orbitals miss, as their mean shows. A slab's gap and edges are those of the whole thin slab at its k-points, surface states and underside included, so they aren't the material's own. Those points omit Γ, so they can overstate even the slab's gap, and serve only to compare states. Where a molecule has no bound empty level, its LUMO is a state of its box. The dipole is the whole cell's, and is positive where its positive end is on top.", "each": [{"state": "the surface", "formula": "Si₉₆As₁₆H₃₂", "forms_relaxed_by_dft": 2, "loewdin_charges_e": {"mean of all atoms": 0.04}, "gap_eV": {"r²SCAN+rVV10": 1.83, "HSE06-D3(BJ)": 2.25}, "band_edges_from_the_vacuum_eV": {"r²SCAN+rVV10": {"highest_filled": -5.87, "lowest_empty": -4.05}, "HSE06-D3(BJ)": {"highest_filled": -6.08, "lowest_empty": -3.84}}, "dipole_e_Å": -0.67}, {"state": "GaCl in the gas", "formula": "GaCl", "bonded_neighbours_Å": {"Ga1": "Cl2 2.20", "Cl2": "Ga1 2.20"}, "loewdin_charges_e": {"Ga1": 0.37, "Cl2": -0.3, "mean of all atoms": 0.04}, "homo_lumo_gap_eV": {"r²SCAN+rVV10": 4.64, "HSE06-D3(BJ)": 5.15}}, {"state": "GaCl on the surface", "formula": "GaSi₉₆As₁₆H₃₂Cl", "forms_relaxed_by_dft": 10, "bonded_neighbours_Å": {"Ga145": "Cl146 2.15, As1 2.40, As2 2.40", "Cl146": "Ga145 2.15"}, "loewdin_charges_e": {"Ga145": 0.41, "Cl146": -0.24, "mean of all atoms": 0.04}, "gap_eV": {"r²SCAN+rVV10": 1.81, "HSE06-D3(BJ)": 2.23}, "band_edges_from_the_vacuum_eV": {"r²SCAN+rVV10": {"highest_filled": -6.0, "lowest_empty": -4.19}, "HSE06-D3(BJ)": {"highest_filled": -6.22, "lowest_empty": -3.98}}, "dipole_e_Å": -0.83, "positions_Å": "As1 -0.28 -0.02 15.20; As2 4.13 -0.02 15.20; Ga145 1.92 0.29 16.09; Cl146 1.92 1.39 17.94"}]}, "notes_on_the_results": {"doubts": ["With the molecule on it, the slab's own As1–As2 parted, so the adsorption energy includes that opening."]}, "run_times": ["relaxations with the learned potential PET-MAD and D3(BJ), 2 runs (146 atoms): 73 to 267 s each on 8 vCPUs (AMD EPYC, Intel Xeon).", "r²SCAN+rVV10 relaxation in our DFT code, with the learned potential PET-MAD choosing the steps, 12 runs (144 to 146 atoms): 101 to 813 s each on 16 vCPUs (AMD EPYC, AMD EPYC 9755, Intel Xeon, Intel Xeon 6975P-C, Intel Xeon Platinum 8259CL, Intel Xeon Platinum 8488C).", "r²SCAN+rVV10 single point in our DFT code, with a search for lower electronic states, 12 runs (144 to 146 atoms): 113 to 368 s each on 16 vCPUs (AMD EPYC, Intel Xeon).", "rev-vdW-DF2 single point in our DFT code, with a search for lower electronic states, 2 runs (144 to 146 atoms): 76 to 100 s each on 16 vCPUs (AMD EPYC).", "RPBE single point in our DFT code, with a search for lower electronic states, 2 runs (144 to 146 atoms): 96 to 123 s each on 16 vCPUs (AMD EPYC, Intel Xeon).", "HSE06-D3(BJ) single point in our DFT code, with a search for lower electronic states (144 atoms): 1,357 s on 16 vCPUs (Intel Xeon Platinum 8375C).", "a run of our DFT code that needed more memory (144 atoms): 3,119 s on 16 vCPUs (Intel Xeon).", "ωB97M-V single point in our DFT code, with a search for lower electronic states (144 atoms): 4,180 s on 32 vCPUs (Intel Xeon).", "r²SCAN+rVV10 relaxation of a molecule in our DFT code, with the learned potential PET-MAD choosing the steps (2 atoms): 15 s on 8 vCPUs (AMD EPYC).", "r²SCAN+rVV10 single point of a molecule in our DFT code, with a search for lower electronic states (2 atoms): 13 s on 8 vCPUs (AMD EPYC).", "rev-vdW-DF2 single point of a molecule in our DFT code, with a search for lower electronic states (2 atoms): 8 s on 8 vCPUs (AMD EPYC).", "RPBE single point of a molecule in our DFT code, with a search for lower electronic states (2 atoms): 5 s on 8 vCPUs (AMD EPYC).", "HSE06-D3(BJ) single point of a molecule in our DFT code, with a search for lower electronic states (2 atoms): 11 s on 8 vCPUs (AMD EPYC).", "ωB97M-V single point of a molecule in our DFT code, with a search for lower electronic states (2 atoms): 25 s on 8 vCPUs (AMD EPYC).", "HSE06-D3(BJ) single point in our DFT code, with a search for lower electronic states (146 atoms): 31 s on one H100.", "ωB97M-V single point in our DFT code, with a search for lower electronic states (146 atoms): 88 s on one H100."]}